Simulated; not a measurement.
{"formula": "Cu2O", "space_group": "Pn-3m", "property": "a dopant's or impurity's charge states, levels and formation energy", "of": {"defect": "interstitial Pt"}, "series": ["Guests between the atoms in Cu2O (Pn-3m)", "Pt between the atoms in different crystals"], "results": {"r²SCAN": {"method": {"name": "r²SCAN supercell at one k-point, searched from several starting structures in PBEsol, with more supplied afterwards, corrected for its size, and set against HSE06's band edges, with the energies of the states that are stable or nearly so from a larger supercell of 120 atoms", "program": "VASP 6.6.1 for the supercells and the alignment of the band edges, and our DFT code for the host's permittivities, gap in HSE06 and competing phases, with our own scripts for the search, the relaxations and the size correction", "known_error": "As it's run here, against 10 measured levels of interstitials (all in Si or Ge), this method was 0.08 eV off on average, or 7% of the gap (18% at worst), where guessing mid-gap is 27% off. Any that it didn't find in the gap (2) count as at its edge. That passed our mark. As it's run here, against 33 measured levels of 4d and 5d metals on a site (21 in Si or Ge), this method was 0.18 eV off on average, or 14% of the gap (35% at worst), and mostly too high, where guessing mid-gap is 26% off. Any that it didn't find in the gap (5) count as at its edge. That passed our mark. The tests of the method as it's run here weren't blind: the calculation, and our rules for which values count, were refined after results on those cases had been seen, though nothing was fitted to them. Formation energies were checked only for 8 interstitial 3d metals in Si, and were 0.43 eV (16%) from measured ones on average, and mostly too low.", "formation_energies": "They are VASP's, all raised by 0.02 eV, which is our DFT code's difference from it on single points at a charge of 0, each with its own elements. That is because VASP's PAW files here are lighter."}, "values": {"host_band_gap_in_HSE06_eV": 2.03, "stable_charges": [1, 0], "further_charges_may_be_stable": true, "transition_levels": [{"charges": "+1/0", "above_valence_band_eV": 0.76, "below_conduction_band_eV": 1.27}], "formation_energy_with_fermi_level_at_valence_band_top_eV": {"+1": 2.41, "0": 3.16}, "formation_energy_with_fermi_level_in_mid_gap_eV": 3.16, "growth_for_these_energies": {"favours_the_defect": "most", "chemical_potentials_from_elements_at_0_K_eV": {"Pt": -0.71}, "in_equilibrium_with": ["the phases into which the crystal would decompose, in its place", "elemental Cu", "solid PtCu₇ from Alexandria"]}, "unpaired_electrons": {"+1": 1, "0": 0}, "capture_of_a_carrier": {"charge_before": 1, "captures": "electron", "zero_phonon_line_eV": 1.27, "relaxation_energy_eV": 0.09, "mean_phonon_energy_meV": null, "huang_rhys_factor": null, "classical_barrier_to_nonradiative_capture_eV": null, "emission_peak_if_radiative_eV": 1.19, "emission_width_at_300_K_eV": 0.16}}, "bader_charges": {"method": "Bader's partition of r²SCAN's density in our DFT code, on VASP's structures and spins, in units of e. They are usually much smaller than formal charges.", "by_the_cell's_charge": {"+1": {"guest": 0.07, "nearest_neighbours": [{"element": "Cu", "count": 1, "mean_charge": 0.28, "in_the_perfect_crystal": 0.57}, {"element": "O", "count": 2, "mean_charge": -1.07, "in_the_perfect_crystal": -1.15}]}, "0": {"guest": 0.01, "nearest_neighbours": [{"element": "Cu", "count": 1, "mean_charge": 0.27, "in_the_perfect_crystal": 0.58}, {"element": "O", "count": 2, "mean_charge": -1.08, "in_the_perfect_crystal": -1.15}]}}}, "second_code": {"method": "Our DFT code repeated the stable states in r²SCAN as single points on VASP's structures and spins, with its own PAW files and its own energies of the elements. It then searched each for a lower electronic state, with the spin free and the atoms held. The structures, the band edges, any change in a larger supercell and any hydrogen-like estimate are taken from the first calculation, so those aren't checked.", "levels_above_valence_band": {"(+1/0)": {"VASP_eV": 0.76, "dft_eV": 0.78, "difference_as_percent_of_the_gap": 1.3}}, "formation_energy_from_the_elements_in_mid_gap": {"VASP_eV": 2.44, "dft_eV": 2.46, "difference_as_percent": 0.9}, "search_by_charge": {"+1": "It found no state more than 0.05 eV lower.", "0": "It found no state more than 0.05 eV lower."}}, "g0w0": {"method": "Our DFT code ran G₀W₀ from r²SCAN, without spin–orbit coupling, on the host's own cell, with a k-mesh of 4×4×4, and on the defect's closed shells, with the supercell's 54 sites and one k-point. A closed shell's quasiparticle gives the level with the atoms held, and our own code corrects that for the cell's size, taking its charge as a point. VASP's energy of the relaxation that follows is added where an electron leaves, and subtracted where one arrives. A level that takes several electrons at once is the mean of its steps. These levels weren't converged in the cell's size or checked against measurements, and a d or f level can depend strongly on the functional from which G₀W₀ starts.", "host's_gap_eV": 1.7, "levels": {"(+1/0)": {"r²SCAN's_level_as_percent_of_HSE06's_gap": 37, "G₀W₀'s_level_above_its_valence_band_eV": 0.27, "as_percent_of_its_gap": 16, "steps": [{"from_charge": 0, "to_charge": 1, "G₀W₀'s_level_with_the_atoms_held_eV": 0.2, "r²SCAN's_relaxation_energy_eV": 0.03, "change_in_a_larger_supercell_eV": 0.04}]}}}}, "HSE06": {"method": {"name": "HSE06 supercell at one k-point, with the atoms relaxed from where r²SCAN left them after a search in PBEsol, and from the structures that were supplied afterwards, and corrected for its size, with r²SCAN's changes of energy in a larger supercell of 120 atoms", "program": "Our DFT code, after the semilocal runs in VASP 6.6.1, with our own scripts for the search, the relaxations and the size correction", "known_error": "As it's run here, against 9 measured levels of interstitials (all in Si or Ge), this method was 0.13 eV off on average, or 12% of the gap (28% at worst), where guessing mid-gap is 26% off. Any that it didn't find in the gap (2) count as at its edge. That missed our pass mark, since it lacked over a fifth of the levels. It gave no value for 1 more. As it's run here, against 33 measured levels of 4d and 5d metals on a site (21 in Si or Ge), this method was 0.12 eV off on average, or 10% of the gap (32% at worst), and mostly too high, where guessing mid-gap is 26% off. Any that it didn't find in the gap (6) count as at its edge. That passed our mark. The tests of the method as it's run here weren't blind: the calculation, and our rules for which values count, were refined after results on those cases had been seen, though nothing was fitted to them."}, "values": {"host_band_gap_eV": 2.03, "stable_charges": [1, 0], "further_charges_may_be_stable": true, "transition_levels": [{"charges": "+1/0", "above_valence_band_eV": 0.52, "below_conduction_band_eV": 1.52}], "capture_of_a_carrier": {"charge_before": 1, "captures": "electron", "zero_phonon_line_eV": 1.52, "relaxation_energy_eV": 0.17, "mean_phonon_energy_meV": 27, "huang_rhys_factor": null, "classical_barrier_to_nonradiative_capture_eV": 2.63, "emission_peak_if_radiative_eV": 1.35, "emission_width_at_300_K_eV": 0.23}}}, "DD-RSH-CAM": {"method": {"name": "DD-RSH-CAM supercell at one k-point, with the atoms relaxed from where r²SCAN left them after a search in PBEsol, and from the structures that were supplied afterwards, and corrected for its size, with r²SCAN's changes of energy in a larger supercell of 120 atoms", "program": "Our DFT code, after the semilocal runs in VASP 6.6.1, with our own scripts for the search, the relaxations and the size correction", "known_error": "As it's run here, against 9 measured levels of interstitials (all in Si or Ge), this method was 0.23 eV off on average, or 20% of the gap (54% at worst), and mostly too high, where guessing mid-gap is 26% off. Any that it didn't find in the gap (2) count as at its edge. That missed our pass mark, since it lacked over a fifth of the levels. It gave no value for 1 more. As it's run here, against 31 measured levels of 4d and 5d metals on a site (21 in Si or Ge), this method was 0.17 eV off on average, or 13% of the gap (32% at worst), and mostly too high, where guessing mid-gap is 25% off. Any that it didn't find in the gap (6) count as at its edge. That passed our mark. It gave no value for 2 more. The tests of the method as it's run here weren't blind: the calculation, and our rules for which values count, were refined after results on those cases had been seen, though nothing was fitted to them."}, "values": {"host_band_gap_eV": 2.34, "stable_charges": null, "transition_levels": [{"charges": "+1/0", "above_valence_band_eV": null, "below_conduction_band_eV": null}]}}}, "agreement": "The functionals r²SCAN and HSE06 agree that this defect can turn positive (a donor level), and that it is stable at a charge of +1 and 0. A level counts here however deep it is, and needn't dope the crystal. Further charges may be stable in each. The defect has no settled list of charges in DD-RSH-CAM. The one level that can be compared is (+1/0): r²SCAN and HSE06 put it 37% and 26% of the way up their gaps, and differ by 11% of the gap. Levels that aren't settled in DD-RSH-CAM are left out of this comparison, and may differ more. These results aren't independent: they share the structures that were supplied, the hybrids otherwise start from r²SCAN's structures and spins, or from each other's, and try no other charge, and r²SCAN takes HSE06's band edges. At a charge of +2 their spins differ, with a net moment of 0 μB in r²SCAN, 0 μB in HSE06 and 2 μB in DD-RSH-CAM.", "formation_energy_from_the_elements_in_mid_gap": {"about": "The guest comes from its element at 0 K, and any atom that it replaces returns to its own, so no compound limits their chemical potentials. The Fermi level is in the middle of HSE06's gap, and each method has its own lowest charge there. The elements have r²SCAN's structures and magnetic orders in each method, but for weak moments and moves worth under 0.05 eV, and any change that r²SCAN found in a larger supercell is added in each, unless the notes on HSE06 say otherwise. Unless it's noted otherwise, the r²SCAN and rev-vdW-DF2 values are VASP's, shifted by our DFT code's difference from it on single points in r²SCAN. The HSE06 value comes from the same code and supercells as its levels, with no dispersion forces. The rev-vdW-DF2 value comes from single points in VASP on r²SCAN's structures and spins, at each charge within 0.5 eV of the lowest in r²SCAN. HSE06's and rev-vdW-DF2's formation energies haven't been checked against measurements. HSE06's value rests on elemental Pt, and a hybrid is poorly suited to a metal with partly filled d bands.", "r²SCAN": {"program": "VASP, shifted towards our DFT code", "charge": 0, "energy_eV": 2.46}, "HSE06": {"program": "our DFT code", "charge": 0, "energy_eV": 3.0, "by_charge_with_fermi_level_at_valence_band_top_eV": {"+1": 2.49, "0": 3.0}}, "rev-vdW-DF2": {"program": "VASP, shifted towards our DFT code", "charge": 0, "energy_eV": 2.66}, "agreement": {"on_the_sign": "they agree", "spread_eV": 0.54, "spread_as_percent_of_the_mean_size": 20}}, "explaining_quantities": {"about": "These are for the first supercell, and the charges that came out stable, except those whose energy is only an estimate. Each functional relaxes from the last one's structure, and stops once it's predicted to gain under 8 meV more (16 in r²SCAN, after its first step), so distances may be a few hundredths of an Å off its own minimum, or still the last one's. One k-point can split bonds that should be equal, by as much as 6% for a soft centre in a narrow gap, and so a splitting of that size doesn't show a real distortion. A guest's move off its site may be false too. Orbitals are Kohn–Sham ones at the supercell's one k-point, which misses the band edges, and count from that functional's own valence-band top with no correction for the cell's charge, so they aren't transition levels. The nearest atoms needn't all be bonded.", "host_band_edges_on_r²SCAN's_structure_with_the_mean_potentials_aligned": {"r²SCAN": {"valence_band_top_eV": 0.0, "conduction_band_bottom_eV": 0.79}, "HSE06": {"valence_band_top_eV": -0.82, "conduction_band_bottom_eV": 1.21}}, "host_static_permittivity_in_r²SCAN_principal_values": [9.2, 9.2, 9.2], "r²SCAN": {"moments_and_shares": "within VASP's atomic spheres", "by_charge": {"+1": {"no_atom_moved_in_this_functional": true, "nearest_atoms_Å": {"O": [2.04, 2.06], "Cu": [2.43, 2.69]}, "largest_move_of_a_host_atom_Å": 2.24, "the_cell's_moment_μB": 1, "moment_on_the_guest_μB": 0.15, "highest_filled_orbital": {"eV": -0.05, "percent_on_the_guest": 10}, "lowest_empty_orbital": {"eV": 0.19, "percent_on_the_guest": 14}}, "0": {"nearest_atoms_Å": {"O": [2.05, 2.06], "Cu": [2.3, 2.68]}, "largest_move_of_a_host_atom_Å": 1.92, "the_cell's_moment_μB": 0, "highest_filled_orbital": {"eV": 0.07, "percent_on_the_guest": 10}, "lowest_empty_orbital": {"eV": 1.09, "percent_on_the_guest": 5}}}}, "HSE06": {"moments_and_shares": "Hirshfeld's and Voronoi's, in our DFT code", "by_charge": {"+1": {"nearest_atoms_Å": {"O": [2.01, 2.06], "Cu": [2.47, 2.71]}, "largest_move_of_a_host_atom_Å": 2.27, "the_cell's_moment_μB": 1, "moment_on_the_guest_μB": 0.25, "highest_filled_orbital": {"eV": 0.03, "percent_on_the_guest": 17}, "lowest_empty_orbital": {"eV": 1.14, "percent_on_the_guest": 22}}, "0": {"nearest_atoms_Å": {"O": [2.02, 2.03], "Cu": [2.31, 2.68]}, "largest_move_of_a_host_atom_Å": 1.94, "the_cell's_moment_μB": 0, "highest_filled_orbital": {"eV": 0.27, "percent_on_the_guest": 16}, "lowest_empty_orbital": {"eV": 2.35, "percent_on_the_guest": 4}}}}, "DD-RSH-CAM": {"moments_and_shares": "Hirshfeld's and Voronoi's, in our DFT code", "by_charge": {"+2": {"is_settled": false, "nearest_atoms_Å": {"O": [2.04, 2.04], "Cu": [2.46, 2.46, 2.47, 2.48, 2.53, 2.53]}, "largest_move_of_a_host_atom_Å": 0.46, "the_cell's_moment_μB": 2, "moment_on_the_guest_μB": 0.11, "highest_filled_orbital": {"eV": 0.95, "percent_on_the_guest": 0}, "lowest_empty_orbital": {"eV": 2.78, "percent_on_the_guest": 13}}, "+1": {"is_settled": false, "nearest_atoms_Å": {"O": [2.0, 2.04], "Cu": [2.32, 2.68]}, "largest_move_of_a_host_atom_Å": 1.99, "the_cell's_moment_μB": 1, "moment_on_the_guest_μB": 0.1, "highest_filled_orbital": {"eV": 0.96, "percent_on_the_guest": 5}, "lowest_empty_orbital": {"eV": 2.68, "percent_on_the_guest": 13}}, "0": {"is_settled": false, "nearest_atoms_Å": {"O": [2.01, 2.02], "Cu": [2.3, 2.69]}, "largest_move_of_a_host_atom_Å": 1.96, "the_cell's_moment_μB": 0, "highest_filled_orbital": {"eV": 0.44, "percent_on_the_guest": 19}, "lowest_empty_orbital": {"eV": 2.76, "percent_on_the_guest": 4}}}}}, "structure": {"host": {"relaxed_in": "r²SCAN", "relaxed_by": "our DFT code", "origin_choice": 2, "cell": {"a": 4.247}, "sites": [["Cu", "4b", 0, 0, 0], ["O", "2a", 0.25, 0.25, 0.25]], "starting_structure": "a measured one from the Crystallography Open Database"}, "defect_in_r²SCAN": {"supercell_vectors_Å": [[0.0, -4.247, -8.493], [-8.493, 0.0, 4.247], [-4.247, 8.493, 0.0]], "the_16_nearest_atoms_from_the_guest_by_charge_Å": {"+1": [["O", -1.3, -1.34, -0.82], ["O", 1.25, 1.31, 0.98], ["Cu", -0.31, -0.21, 2.4], ["Cu", 1.84, -0.19, -1.96], ["Cu", -2.11, 1.7, 0.18], ["Cu", -0.25, 1.86, -1.99], ["Cu", 1.76, -2.12, 0.21], ["Cu", 2.07, 0.08, 2.11], ["Cu", -2.31, -0.24, -1.88], ["Cu", 0.01, 2.16, 2.08], ["Cu", -0.23, -2.35, -1.92], ["Cu", 2.31, 2.25, -0.13], ["O", 0.77, 0.8, -3.09], ["O", 2.95, -1.2, -0.88], ["O", -1.29, 2.96, -0.93], ["Cu", -2.41, -2.38, 0.23]], "0": [["O", -1.24, 1.22, 1.09], ["O", 1.3, -1.32, -0.89], ["Cu", 0.76, -0.51, 2.11], ["Cu", -1.79, -0.33, -1.96], ["Cu", 0.34, 1.87, -1.9], ["Cu", 2.21, 1.73, 0.28], ["Cu", -1.73, -2.24, 0.37], ["Cu", 0.08, 1.94, 2.19], ["Cu", -1.85, -0.1, 2.27], ["Cu", 0.22, -2.37, -1.93], ["O", -0.58, 0.66, -2.96], ["Cu", 2.46, -0.31, -1.87], ["Cu", -2.2, 2.25, -0.02], ["Cu", 2.33, -2.24, 0.33], ["O", -2.85, -1.4, -0.88], ["O", 1.27, 2.99, -0.75]]}}}, "notes": {"on all the methods": ["Charges from +4 to 0 were calculated, in a supercell of 54 atoms whose images lie 9.5 Å apart. There, at one mean-value k-point, away from Γ, VASP relaxed 45 defect structures with PBEsol, and then, with r²SCAN, the best at each charge that the defect held. A relaxation stops, often at its first step in the second functional, once it is predicted to gain under 4 meV more in the first or 8 meV in the second (16 after its first step), and that gain is counted. One that runs out of steps may have up to 50 meV left. The size correction (after Kumagai and Oba) uses a static permittivity of 9.2. Of the structures in PBEsol, 24 began from random places, at charges of +1 and 0, and two of these came to no usable end. Where PBEsol left other forms near the best there, the lowest few were relaxed in r²SCAN too. Last, three in PBEsol began from the best structure of a nearby charge. That stage, with its finds carried to nearby charges, lowered the first supercell's own state by 0.31 eV at +1 and 0.70 eV at 0. After all that, two more structures were supplied, since other runs of ours suggested a lower state or a further stable charge. At +2 and +1 there were two that we had reached by relaxations, at this charge or others, from a structure that our searches by DFT had found for another guest in this crystal. Each was relaxed in r²SCAN in the first supercell and, if it was sound there, in the larger one, which decides. That lowered r²SCAN's own state by 0.44 eV at +2 and 0.78 eV at +1. Each form that we had reached so was also tried in PBEsol at any nearby charge where it seemed promising, and only the best were supplied.", "But for what was supplied, only its likeliest places and some random ones were calculated, so a lower one may have been missed.", "A guest that takes a host atom's site, and leaves that atom between the others, can count as this defect too, but the search often misses such forms. The values aren't compared with those of the two as separate defects, which may cost less.", "At a charge of +1 and 0 it has in effect taken one Cu's site in the first supercell, so the atom without a site is the host's.", "Only the nearest neighbours are listed, so longer bonds may be left out.", "Every value leaves out spin–orbit coupling, which in r²SCAN narrows the host's gap by 0.09 eV (11%). It is strong in the 5d shell of Pt, so any level or spin that involves that shell is less sure.", "The host was relaxed with its symmetry kept. On a coarser k-mesh that both codes took, VASP's gap with the supercell's PAW files differs from our DFT code's in HSE06 by +0.007 eV (+0.4%), and in DD-RSH-CAM by +0.018 eV (+0.8%).", "DD-RSH-CAM's share of exact exchange comes from the electronic permittivity in r²SCAN, and wasn't made self-consistent. Fitted to the screening in the random-phase approximation on r²SCAN's bands, its inverse range is 1.37 Å⁻¹.", "The search can still miss a lower structure. In 91 settled defects of a random sample, twelve further random starting structures at each charge that they held lowered the least energy at some Fermi level by over 0.1 eV in 11, in r²SCAN's first supercell. The median of those falls was 0.4 eV (17% of the gap), and the largest 1.9 eV. Counting unstable charges too, 27 of 424 states fell by over 0.1 eV. This record's values include no such further random structures.", "At a charge of +1, the stage with random starts replaced the search's earlier state, for a gain of under 0.5 eV. That earlier state didn't go on to any larger supercell or hybrid, where it could be the lower. ", "To scale any error here, 0.1 eV is 4.9% of this crystal's gap in HSE06. The tests and other runs of ours that the methods' notes cite mostly used earlier builds of the programs."], "on r²SCAN": ["Aligned by the mean electrostatic potential, HSE06's valence-band top lies 0.82 eV below r²SCAN's, and its conduction-band bottom 0.42 eV above r²SCAN's, whose gap is 0.79 eV with the supercell's settings. Unless it is said below, a deep level stays put while those edges move, so its depth changes by that edge's shift.", "With r²SCAN, VASP also relaxed the states that are stable or nearly so in a larger supercell, of 120 atoms whose images lie 12.7 Å apart, and corrected them likewise. That changed their energies by −0.15 eV at +2, −0.03 eV at +1 and +0.01 eV at 0. The results include those changes, while the structures and the relaxation that follows a capture are the first cell's. Any other charge takes the change of the nearest one that was repeated. Counting from the valence-band top, the first cell alone gave (+1/0) at 0.72 eV.", "At a charge of +1, with one unpaired electron and 51% of the atoms' spin on three Cu and one Pt, it has 2 O at 2.05 Å and 1 Cu at 2.43 Å, and one Cu atom has moved 2.2 Å away from it. At a charge of 0, it has 2 O at 2.05 Å and 1 Cu at 2.30 Å, and one Cu atom has moved 1.9 Å away from it.", "These energies put the crystal 34 meV per atom above its competing phases of other formulas, so it is taken as level with them, which narrows the chemical potentials' range or fixes them. From its element at 0 K, whatever else that would form, it costs 0.71 eV less.", "At a charge of +1 the defect can capture an electron from the conduction-band bottom, which frees 1.27 eV. The atoms then move, by 6.8 amu^½ Å in mass-weighted distance, and give 0.09 eV to phonons, so the emission peaks at 1.19 eV. Of that relaxation, 0.02 eV is the correction for the cell's size, mostly for the ions' polarisation beyond it. The motion and its forces are only those within the cell. They relax too little within the cell for the phonons' energy to be told from noise, but by a classical estimate the band is 0.16 eV wide at half its height at 300 K. As it came, that energy is 23 meV, for a Huang–Rhys factor of 3.8, which is only for information. The two states' parabolas cross 4.1 eV up, which is the classical barrier to capture without light. Any error in HSE06's gap passes into these energies. The two charges' structures weren't found in matching places and orientations, and copies that are alike in the crystal can differ in energy in this supercell at its one k-point. So the final state was relaxed again from its copy nearest the initial structure, and ended 0.10 eV higher. The forces lead towards that copy, so the relaxation and distance above are to it. This isn't the light of a transition within Pt's own d or f shells, which wasn't calculated. With so little relaxation the barrier can't be told from noise either. In our tests of an earlier version of this method in GaN, emission peaks were 0.15 to 0.9 eV too low, or 4 to 26% of its gap.", "Where Pt has a partly filled d or f shell, its levels are less sure, since r²SCAN misplaces such a shell. No run was made at a negative charge, since the search stops where PBEsol shows no level of the defect's own for more electrons, so such a state isn't ruled out.", "These numbers aren't settled, and are only for information. With the Fermi level at the valence-band top, the formation energy came out at 3.64 eV at a charge of +2.", "With the Fermi level at the valence-band top, the formation energy is 6.09 eV at a charge of +4. By these runs that charge is never stable, and in a larger cell the defect may not keep it.", "O₂ is taken as no richer than at 1000 K and 1 bar, and all else is at 0 K.", "The level (+1/0) lies inside r²SCAN's own valence band, and would leave the gap if it moved with that edge to HSE06's.", "The chemical potentials rest on energies at 0 K in r²SCAN, by our DFT code, of the elements, the host and any competing phases, each relaxed within its symmetry and searched for lower magnetic states in small cells. Those phases were picked from lists of known and predicted crystals by earlier calculations and learned potentials' estimates, so one may have been missed. Unmeasured cells that seem to be only the host with a little of the guest weren't counted.", "The potentials depend on a compound of which our lists have no measured structure. If it isn't really so stable, the defect would usually cost less."], "on HSE06": ["Our DFT code then relaxed the perfect cell and seven of the defect's structures in HSE06, on the same lattice. The perfect cell's atoms moved by up to 0.01 Å, which gained 0.01 eV, and the defect's structures were given the same moves beforehand. The valence-band top is the perfect cell's highest level, moved by HSE06's step from its k-point to the true top, and the gap of 2.0 eV is HSE06's by our DFT code.", "At each structure's end our DFT code searched for a lower electronic state, with the net spin free. The atoms were held in that search, so it can miss a state that is lower only once they have moved. At a charge of +4 it found a state 0.54 eV lower, with a net moment of 0.0 μB, which isn't counted, since the host's atoms take moments in it. At a charge of +2 the state that counts is that search's, with opposed moments and no net spin, and lies 0.04 eV below the state with no net spin from which the search began, which is part of its gain on relaxing.", "Last, this hybrid relaxed the defect straight from each supplied structure. At +2 and +1 that gave the state that counts, whose gain on relaxing is from there.", "With r²SCAN, VASP also relaxed the states that are stable or nearly so in a larger supercell, of 120 atoms whose images lie 12.7 Å apart, and corrected them likewise. That changed their energies by −0.15 eV at +2, −0.03 eV at +1 and +0.01 eV at 0. HSE06 wasn't run in that cell, and its energies at those charges are given the same changes. Any other charge takes the change of the nearest one that was repeated.", "As the Fermi level rises through the gap, the defect's charge goes from +1 to 0. (+1/0) lies 0.52 eV above the valence-band top and 1.52 eV below the conduction-band bottom. No negative state was found to be stable in the gap.", "Counting from the valence-band top, the study from r²SCAN's energies, in the same gap, has (+1/0) at 0.76 eV.", "At a charge of +1, with one unpaired electron and 64% of the atoms' spin on one Pt and three Cu, it has 2 O at 2.01 to 2.06 Å, and one Cu atom has moved 2.3 Å away from it. At a charge of 0, it has 2 O at 2.03 Å and 1 Cu at 2.31 Å, and one Cu atom has moved 1.9 Å away from it.", "The defect's own relaxation in HSE06 gained 0.08 eV at +4, 0.25 eV at +2, 0.12 eV at +1 and 0.09 eV at 0.", "At a charge of +1 the defect can capture an electron from the conduction-band bottom, which frees 1.52 eV. The atoms then move, by 9.4 amu^½ Å in mass-weighted distance, and give 0.17 eV to phonons, so the emission peaks at 1.35 eV. Of that relaxation, 0.02 eV is the correction for the cell's size, mostly for the ions' polarisation beyond it. The motion and its forces are only those within the cell. By the forces that set off that motion, the phonons' mean energy is 27 meV. That makes the band 0.16 eV wide at half its height in the cold, and 0.23 eV at 300 K. The two states' parabolas cross 2.6 eV up, which is the classical barrier to capture without light. Any error in HSE06's gap passes into these energies. The two charges' structures weren't found in matching places and orientations, and copies that are alike in the crystal can differ in energy in this supercell at its one k-point. So the final state was relaxed again from its copy nearest the initial structure, and ended 0.08 eV higher. The forces lead towards that copy, so the relaxation and distance above are to it. Stiff modes rule the phonons' mean energy, and far softer ones the atoms' motion, so that Huang–Rhys factor can't be trusted. This isn't the light of a transition within Pt's own d or f shells, which wasn't calculated. This hybrid's light, as it's calculated here, wasn't checked against measurement.", "Where Pt has a partly filled d or f shell, its levels are less sure, since its starting structures and spins come mostly from semilocal functionals, and a hybrid too can misplace such a shell. No run was made at a negative charge, since the search stops where PBEsol shows no level of the defect's own for more electrons, so such a state isn't ruled out."], "on DD-RSH-CAM": ["Our DFT code then relaxed the perfect cell and seven of the defect's structures in DD-RSH-CAM, on the same lattice. The perfect cell's atoms moved by up to 0.01 Å, which gained 0.01 eV, and the defect's structures were given the same moves beforehand. The valence-band top is the perfect cell's highest level, moved by DD-RSH-CAM's step from its k-point to the true top, and the gap of 2.3 eV is DD-RSH-CAM's by our DFT code. DD-RSH-CAM's share of exact exchange falls from 100% at short range to 12% at long range, which is the inverse of the crystal's electronic permittivity, and is half way between at 0.3 Å. In our tests DD-RSH-CAM gives Cu₂O its measured gap, but makes those of CuCl, CuBr and CuI 0.5 to 0.8 eV too wide.", "A charge of +2 isn't counted, since its last carriers may belong to the host, and stay near the defect only in so small a cell. But it may be a real state of the defect.", "At each structure's end our DFT code searched for a lower electronic state, with the net spin held, since that search didn't finish in the perfect cell. The atoms were held in that search, so it can miss a state that is lower only once they have moved. For the states that count it found none more than 0.03 eV lower.", "Last, this hybrid relaxed the defect straight from each supplied structure. At +2 that gave no clearly lower state that is counted. At +1 that came to no usable end.", "With r²SCAN, VASP also relaxed the states that are stable or nearly so in a larger supercell, of 120 atoms whose images lie 12.7 Å apart, and corrected them likewise. That changed their energies by −0.15 eV at +2, −0.03 eV at +1 and +0.01 eV at 0. DD-RSH-CAM wasn't run in that cell, and its energies at those charges are given the same changes. Any other charge takes the change of the nearest one that was repeated. But the hybrid's state takes −0.05 eV at +2 and −0.05 eV at +1 instead, which is r²SCAN's change for another of its structures or spins.", "As the Fermi level rises through the gap, the defect's charge seems to go from +2 to +1, then 0. (+2/+1) isn't settled, and came out 0.77 eV above the valence-band top and 1.57 eV below the conduction-band bottom. (+1/0) isn't settled, and came out 1.92 eV above the valence-band top and 0.42 eV below the conduction-band bottom. No negative state was found to be stable in the gap.", "Counting from the valence-band top, the study from r²SCAN's energies, in HSE06's gap of 2.0 eV, has (+1/0) at 0.76 eV. That puts (+1/0) 1.27 eV below HSE06's conduction-band bottom.", "At a charge of +2, with two unpaired electrons, it has 2 O at 2.04 Å and 4 Cu at 2.47 Å. At a charge of +1, with one unpaired electron, it has 2 O at 2.00 to 2.04 Å and 1 Cu at 2.32 Å, and one Cu atom has moved 2.0 Å away from it. At a charge of 0, it has 2 O at 2.02 Å and 1 Cu at 2.30 Å, and one Cu atom has moved 2.0 Å away from it.", "The defect's own relaxation in DD-RSH-CAM gained 0.15 eV at +4, 0.22 eV at +2, 0.27 eV at +1 and 0.17 eV at 0.", "The following capture's numbers are only for information, and aren't settled, since one of its two states isn't counted as stable. At a charge of +2 the defect can capture an electron from the conduction-band bottom, which frees 1.57 eV. The atoms then rearrange, by 30.0 amu^½ Å in mass-weighted distance, and give 0.70 eV to phonons, so the emission peaks at 0.87 eV. Of that relaxation, 0.03 eV is the correction for the cell's size, mostly for the ions' polarisation beyond it. The motion and its forces are only those within the cell. An atom moves by 1.5 Å or more, even to the nearest copy of the final structure. Any error in DD-RSH-CAM's gap passes into these energies. So this capture's relaxation probably includes a step from one well to another, which one pair of parabolas doesn't describe, and no phonon energy, Huang–Rhys factor, barrier or width is given. The two charges' structures weren't found in matching places and orientations, and copies that are alike in the crystal can differ in energy in this supercell at its one k-point. So the final state was relaxed again from its copy nearest the initial structure, and ended 0.06 eV lower. The relaxation above is to the state as first found, and is unsure by at least that difference, which is 9% of it. The guest has a host atom's site at a charge of +1 but not at +2, so the zero-phonon line and any relaxation energy include that rearrangement, which a capture may not bring about.", "Where Pt has a partly filled d or f shell, its levels are less sure, since its starting structures and spins come mostly from semilocal functionals, and a hybrid too can misplace such a shell. No run was made at a negative charge, since the search stops where PBEsol shows no level of the defect's own for more electrons, so such a state isn't ruled out."]}, "run_times": ["HSE06 single point, with a search for lower states, in our DFT code (54 atoms): 329 s on 8 vCPUs (AMD EPYC).", "HSE06 relaxation, with a search for lower states, in our DFT code, 6 runs (54 to 55 atoms): 165 to 8,764 s each on 8 vCPUs (AMD EPYC, Intel Xeon).", "HSE06 band edges of the host in our DFT code (6 atoms): 7 s on 16 vCPUs (AMD EPYC).", "DD-RSH-CAM single point, with a search for lower states, in our DFT code, 2 runs (54 to 55 atoms): 1,769 to 2,139 s each on 8 vCPUs (AMD EPYC).", "DD-RSH-CAM relaxation, with a search for lower states, in our DFT code, 8 runs (54 to 55 atoms): 234 to 22,605 s each on 8 vCPUs (AMD EPYC, Intel Xeon).", "DD-RSH-CAM band edges of the host in our DFT code (6 atoms): 8 s on 16 vCPUs (AMD EPYC).", "HSE06 relaxation, with a search for lower states, in our DFT code, 4 runs (54 to 55 atoms): 13 to 51 s each on one H100.", "HSE06 single point, with a search for lower states, in our DFT code (55 atoms): 11 s on one H100.", "DD-RSH-CAM relaxation, with a search for lower states, in our DFT code, 2 runs (55 atoms): 22 to 70 s each on one H100.", "HSE06 single point of a reference in our DFT code (1 atoms): 17 s on 8 vCPUs (AMD EPYC).", "r²SCAN single point, with a search for lower states, in our DFT code, 3 runs (54 to 55 atoms): 46 to 218 s each on 8 vCPUs (AMD EPYC, AMD EPYC 9755).", "r²SCAN single point of a reference in our DFT code (1 atoms): 3 s on 8 vCPUs (AMD EPYC).", "G₀W₀ of the host in our DFT code (6 atoms): 21 s on 16 vCPUs (Intel Xeon).", "G₀W₀ of a doped supercell in our DFT code (55 atoms): 90 s on 16 vCPUs (AMD EPYC 9755)."]}